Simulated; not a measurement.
{"formula": "LuGaO3", "space_group": "P6_3cm", "property": "piezoelectric response", "method": {"name": "r²SCAN, from the Berry phases and stresses of strained cells, the Born charges and the vibrations at Γ, at 0 K", "program": "dft", "known_error": "In our tests of r²SCAN on three crystals like wurtzite, d₃₃ was 2 to 20% from the measured one, and a soft crystal's coefficients, or those whose electrons' and atoms' parts largely cancel, can be much further off."}, "notes": ["The coefficients are the independent ones of one domain, in Voigt's notation, with x along a and y in the plane of a and b. e is for a held strain, and d for a free crystal.", "The remaining notes are on the crystal's structure and ground state.", "The gap in r²SCAN is typically 20 to 30% too narrow, by our tests."], "caution": "Some of these results are doubtful; see the notes after them.", "structure": {"cell": {"a": 5.933, "c": 11.615}, "sites": [["Lu", "2a", 0, 0, 0], ["Lu", "4b", "1/3", "2/3", 0.0426], ["Ga", "6c", 0.3342, 0, 0.2751], ["O", "2a", 0, 0, 0.2988], ["O", "4b", "1/3", "2/3", 0.2552], ["O", "6c", 0.3048, 0, 0.112], ["O", "6c", 0.3615, 0, 0.4369]], "relaxed_in": "r²SCAN", "starting_structure": "a calculated one from the Materials Project"}, "values": {"largest_longitudinal_e_C_per_m2": 0.11, "largest_longitudinal_d_pC_per_N": 0.5, "largest_shear_d_pC_per_N": 0.7, "size_of_hydrostatic_d_pC_per_N": 0.1, "largest_longitudinal_g_mV_m_per_N": 4.6, "largest_thickness_coupling_k2_percent": 0.0, "largest_shear_thickness_coupling_k2_percent": 0.1, "largest_clamped_film_e31f_C_per_m2": 0.12, "largest_harvesting_figure_GPa": 0.1, "e_C_per_m2": {"e15": 0.08, "e31": 0.01, "e33": -0.11}, "d_pC_per_N": {"d15": 0.7, "d31": 0.2, "d33": -0.5}, "elastic_constants_GPa": {"C11": 259, "C12": 122, "C13": 147, "C33": 341, "C44": 115}}, "ground_state": {"method": "r²SCAN", "program": "dft", "energy_above_hull_meV_per_atom": 12, "magnetic_order": "none"}, "notes_on_the_results": {"notes": ["The longitudinal e is largest in size along c, at −0.11 C/m². Of that, −0.05 comes from the electrons with the atoms held, and −0.06 from the atoms' shifts, to which the vibration at 222 cm⁻¹ (37% O, 32% Lu and 31% Ga, by kinetic energy) gives −0.14.", "A plate's most nearly longitudinal thickness vibration has a coupling k² of under 0.1%, however the plate is cut. A shear thickness vibration's k² is up to 0.1%, with the normal along any direction normal to c. Its motion is along (x, y, z) = (0.00, 0.00, 1.00) if the normal lies along x, with an e of 0.08 C/m² in size and a stiffness at zero field of 115 GPa. The static permittivity along that normal is 12.2.", "In a film that its substrate holds in the plane, the transverse coefficient e₃₁,f, which is the charge on its faces for a stretch in the plane, is up to 0.12 C/m² in size, with the film's normal along any direction 57° from c. With that normal, e₃₁,f is −0.12 C/m² for a stretch along (x, y, z) = (−0.54, 0.00, 0.84) if the normal lies between x and z, against −0.02 for one across that. Of the −0.12, −0.05 comes from the electrons with the atoms held, and −0.07 from the atoms' shifts, to which the vibration at 424 cm⁻¹ (98% O, by kinetic energy) gives −0.17. The harvesting figure e₃₁,f²/ε is up to 0.1 GPa, with the normal along any direction 57° from c, where the film's relative permittivity is 12.1.", "In size, the largest longitudinal d is 0.5 pC/N, along c. The largest voltage coefficient g of a plate with electrodes on its faces, which is d over the free crystal's permittivity, both along its normal, is 4.6 mV m/N, along c. The largest shear coefficient of any cut is 0.7 pC/N in size, with the field along any direction normal to c, and the shear in a plane that contains the field. The hydrostatic coefficient, which is the polarisation that an equal pressure on all sides gives, is 0.1 pC/N in size. For a field along the polar axis, in whichever sense gives the larger result, the least of the three principal strain coefficients is −0.2 pC/N. That is no further from zero than its error of 0.8 pC/N, so its sign isn't settled."]}, "run_times": {"this_property": ["r²SCAN DFPT Γ-point phonons, permittivity and Born charges with their ground state (30 atoms, 32 k-points, further k-points of its own for the field's response): 7 s on one H100 GPU.", "r²SCAN single point with Berry-phase polarisation, 3 runs (30 atoms, 75 k-points): 3.3 to 3.5 min each on 4 vCPUs (AMD EPYC), summing to 10 min.", "r²SCAN single point with Berry-phase polarisation, 2 runs (30 atoms, 75 k-points): 96 to 99 s each on 16 vCPUs (AMD EPYC).", "Together these used 93 vCPU-minutes and 7 s of an H100."]}}